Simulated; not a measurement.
{"formula": "FeSn2(BO3)2", "space_group": "C2/m", "property": "quasiparticle band gap", "method": {"name": "G₀W₀ from r²SCAN, without phonons or spin–orbit coupling, but for the values that name the coupling", "program": "VASP 6.6.1", "known_error": "In our tests on 16 magnetic insulators of 3d metals, G₀W₀ from r²SCAN missed the measured gap, mostly an optical one, by 0.35 eV on average and by 1.1 at worst, and was usually too narrow."}, "notes": ["The d orbitals of Fe are filled as in the ground state, but neither r²SCAN nor G₀W₀ has a U.", "Whether the gap is direct is judged in the zone of the magnetic cell, which is twice as large as the crystal's primitive cell and folds its bands.", "VASP gives the quasiparticle levels, in the ground state's magnetic order, and our own scripts extrapolate them in k-points and basis and interpolate them between k-points.", "The remaining notes are on the crystal's structure and ground state.", "r²SCAN+U+rVV10 can choose the wrong magnetic order, or give one to a crystal that really has none."], "caution": "Some of these results are doubtful; see the notes after them.", "structure": {"cell": {"a": 8.021, "b": 5.64, "c": 6.283, "beta": 96.93}, "sites": [["Fe", "2a", 0, 0, 0], ["Sn", "4i", 0.2901, 0, 0.6714], ["B", "4i", 0.3982, 0, 0.1517], ["O", "4i", 0.2568, 0, 0.0064], ["O", "8j", -0.0192, 0.2938, 0.2241]], "relaxed_in": "r²SCAN+U+rVV10 (U = 2.5 eV on Fe)", "starting_structure": "a calculated one from the Open Quantum Materials Database"}, "values": {"band_gap_eV": 1.2, "gap_type": "indirect, but nearly direct", "least_direct_gap_eV": 1.22, "numerical_error_eV": 0.19, "band_gap_with_spin_orbit_eV": 1.19, "band_gap_in_r²SCAN_eV": 0.34, "quasiparticle_weight_at_valence_top": 0.64, "quasiparticle_weight_at_conduction_bottom": 0.79}, "ground_state": {"method": "r²SCAN+U+rVV10", "program": "our DFT code", "energy_above_hull_meV_per_atom": 152, "band_gap_eV": 1.5, "band_gap_with_spin_orbit_eV": 1.49, "magnetic_order": "antiferromagnetic"}, "repeats": [{"of": "spin-polarised G₀W₀", "report": ["The repeat of G₀W₀ from r²SCAN in Quantum ESPRESSO and Yambo gave no value. They have no pseudopotential for Sn that suits this."]}], "notes_on_the_results": {"notes": ["Other k-points, in another valley or along a flat band, lie so near an edge in energy that whether the gap is direct is too close to tell.", "By their charge within the atoms' spheres, the states at the top are 83% Fe d, and those at the bottom 17% Sn p. At the bottom, most of the charge lies between the spheres. At the k-points that were calculated, the lowest empty level with 35% or more of its charge in d orbitals lies 1.49 eV above the bottom. It has 51% in them, with most on Fe. In r²SCAN that margin is 0.83 eV. In these runs r²SCAN's own gap is 0.34 eV. The electrons' permittivity ε∞, in the RPA on r²SCAN's orbitals, is 4.7 on the finest mesh. The quasiparticles' weights Z are 0.64 at the top and 0.79 at the bottom.", "Convergence: meshes of 8 and 12 k-points, with the screening and the empty bands cut off at 100 eV, put the two edge states 0.92 eV apart. Extrapolating the mesh changes that by 0.00 eV, and extrapolating the basis by +0.27 eV. These steps are numerical, and only their sum is G₀W₀'s gap. The basis's effect was found on a coarse mesh, in the chemical cell with parallel spins, with cutoffs of up to 380 eV, and carried to these states by a fit on their orbitals. The gap's numerical error is about ±0.19 eV, mostly from the basis.", "With spin–orbit coupling and the spins along c, the gap is 1.19 eV and the lowest empty d level lies 1.49 eV above the bottom. The shifts are those of like states in self-consistent r²SCAN+U, at the edges' k-points and others near them in energy. That run has a U of 4 eV, starts from the collinear filling of the d orbitals, and tries no other.", "The remaining notes are on the crystal's structure and ground state.", "The crystal's relaxation moved far from the starting structure."]}, "run_times": {"this_property": ["Our DFT code, r²SCAN+U+rVV10 single point with band energies (22 atoms, 144 k-points, bands at 5 k-points, spin-polarised): 22 s on 16 vCPUs (Intel Xeon)."]}}